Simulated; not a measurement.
{"material": "amorphous SiO₂/largely crystalline HfO₂ with an oxide layer of 75% Yb and 25% Mg", "family": "dipole layers between amorphous silica and largely crystalline hafnia", "design": {"dopant": "Mg", "codopant": "Yb", "share": 75}, "added_cations_1e14_per_cm2": {"Mg": 1.81, "Yb": 5.44}, "method": "Learned potentials made this structure. NEP89 quenched the two films, and PET-MAD relaxed them, and then, with every mass set to 25 u, melted the middle of the stack at 5000 K, held it at 3200 K for 4.5 ps, cooled it to 1400 K in 9 ps and then to 100 K, and relaxed it. r²SCAN in VASP at 420 eV (PAW, Γ point, dipole correction) then relaxed it for up to 12 steps, towards 0.12 eV/Å. Atoms tagged 0 stayed where the potentials put them, and those tagged 2 moved as one body. A threshold shift is the vacuum step of a blank, which is the same stack with a layer of HfO₂, less this stack's. The learned potential is poor for open 4f shells, so it melted Lu in place of Yb, and only the DFT relaxation tells the two apart. There Yb is trivalent, with its 4f electrons held in the core, so their levels are left out of the gap. Our DFT code has no PAW file of Eu, Gd or Yb with 4f in the core, so VASP calculated these cells. The undoped ones are our DFT code's.", "check_against_measurements": "This method missed its check: for six elements, differences between mean shifts were 0.32 V off, where 0.25 was allowed and predicting no change gives 0.44. That supports a large change's direction, and not its size. The other quantities are unchecked. No measured shift was compared for Yb.", "limits": "There is no silicon channel, gate metal or fixed charge, and the layer was put at the interface by hand. The potentials have no explicit long-range electrostatics. PET-MAD's energies favour large dipoles more than r²SCAN's do, so it probably exaggerates differences between layers. The slab's free faces can set its gap. The melt's height is fixed by an assumed volume for each oxide, which the added thickness mostly repeats.", "note": "This is one small glass. Its step scatters from glass to glass by 0.6 to 1.2 V, depending on the layer, so only the mean of many is a prediction. A state's shares are of its weight inside VASP's PAW spheres, and another division would give other shares.", "zero_of_the_shifts": "The blank only adds HfO₂ to HfO₂, which should shift nothing, yet its vacuum step lies 0.26 ± 0.05 V from that of the stack with no layer, for an unknown cause. So the zero of these shifts is unsure by about that much, and those from the blank were mostly more negative than the measured ones.", "threshold_shift_of_all_cells_V": {"mean": -0.277, "standard_error": 0.067, "cells": 126, "mean_from_the_stack_with_no_layer": -0.003}, "r2SCAN": {"vacuum_step_hafnia_less_silica_eV": 0.104, "slab_gap_eV": 3.143, "highest_filled_state_shares": {"O": 0.94, "Si": 0.0, "Hf": 0.06, "Mg": 0.0, "Yb": 0.0}, "lowest_empty_state_shares": {"O": 0.62, "Si": 0.35, "Hf": 0.01, "Mg": 0.0, "Yb": 0.02}, "threshold_shift_V": -1.334, "largest_force_left_eV_per_angstrom": 0.14, "dopants": {"Mg": {"effective_coordination_number": 4.34, "oxygen_bond_angstrom": 2.015, "share_of_its_oxygens_on_Si": 0.78, "share_of_its_oxygens_on_Hf": 0.11}, "Yb": {"effective_coordination_number": 5.15, "oxygen_bond_angstrom": 2.206, "share_of_its_oxygens_on_Si": 0.48, "share_of_its_oxygens_on_Hf": 0.56}}, "Si_O_Si_bridges": 40, "oxygens_on_one_Si": 15, "O_O_bonds": 0}, "structure_from_the_learned_potentials": {"cell_angstrom": [10.5, 10.5, 29.0], "elements": "O Si O O Si Si O O O O O Si O Si O Si O O Si O O O O Si Si O Si O Si O Si O O O Si Si O O Si O O O Si O Si O Si Si Si O O O Si Si O O O Si O O O O O O O Si O O O O O O O O O Hf Hf O O O O O O O O Hf O O O O O O O Hf O O O O O O Hf Hf O O O O Hf O Hf Hf O O O Hf Hf O O O O Hf O O O Hf O Hf O O O Hf Hf Hf O Hf O Hf O Hf Hf Hf Hf O O Hf O O Mg Yb O O Yb O Yb O Yb O Yb Mg O O O Yb O", "tags": "1000001100100110001011011011110010101011100100010011000011100010000010102122111222221221122212122111122111111221111212211121222222222211112211111111111111111111111", "positions_angstrom": [[8.456, 9.67, 9.775], [5.124, 1.172, 6.292], [5.323, 3.706, 8.63], [8.865, 1.651, 5.995], [7.66, 2.62, 6.514], [10.136, 1.412, 6.965], [8.096, 3.235, 12.944], [3.926, 0.525, 10.368], [8.237, 4.099, 6.261], [4.528, 6.225, 8.636], [7.771, 10.245, 12.622], [8.641, 9.618, 8.122], [7.549, 8.554, 5.27], [1.074, 0.309, 11.334], [4.126, 2.777, 11.819], [0.167, 6.698, 8.656], [8.772, 8.165, 7.42], [3.753, 8.69, 9.097], [3.014, 10.05, 9.471], [9.89, 0.076, 7.843], [0.756, 1.571, 10.228], [1.92, 0.849, 12.506], [0.75, 8.021, 7.86], [5.115, 0.696, 14.423], [9.194, 3.933, 12.019], [2.434, 0.303, 8.156], [8.669, 9.645, 11.432], [8.713, 5.506, 11.622], [3.905, 4.312, 11.463], [3.249, 4.387, 9.991], [5.025, 7.752, 8.68], [9.002, 6.321, 5.451], [6.098, 1.815, 10.381], [10.246, 2.674, 7.994], [9.911, 10.113, 15.884], [6.013, 2.256, 8.827], [9.195, 3.303, 10.438], [3.163, 4.462, 7.233], [10.226, 2.517, 9.578], [2.963, 5.014, 12.565], [7.633, 8.038, 16.55], [3.552, 1.296, 5.912], [1.809, 5.321, 6.93], [5.165, 0.68, 12.76], [9.44, 5.14, 6.48], [1.423, 5.681, 8.483], [2.34, 0.419, 6.546], [9.79, 6.798, 11.68], [8.935, 7.883, 5.811], [7.305, 10.165, 7.397], [1.74, 9.679, 10.389], [10.313, 10.02, 17.452], [4.047, 4.688, 8.625], [1.264, 8.144, 6.311], [5.156, 1.198, 7.93], [0.493, 4.634, 6.21], [6.14, 7.799, 9.836], [4.827, 1.395, 11.376], [10.37, 5.125, 15.322], [9.471, 5.82, 7.957], [0.996, 1.225, 6.14], [10.416, 8.448, 5.407], [8.641, 8.0, 11.811], [2.024, 6.709, 6.064], [6.22, 2.295, 5.802], [6.49, 9.203, 6.349], [7.465, 2.416, 8.118], [5.609, 8.139, 7.205], [10.345, 7.023, 10.174], [2.268, 9.375, 6.023], [10.126, 10.249, 11.715], [5.518, 10.246, 5.614], [4.431, 5.062, 23.68], [2.959, 4.854, 19.957], [6.915, 10.31, 21.912], [8.39, 3.311, 23.299], [1.637, 5.241, 18.456], [5.251, 4.717, 14.819], [7.762, 6.615, 19.126], [1.665, 3.308, 21.913], [4.433, 8.56, 23.676], [6.912, 3.312, 21.917], [9.638, 3.319, 21.712], [4.433, 1.56, 23.677], [6.146, 1.885, 14.953], [5.8, 5.062, 22.207], [4.391, 10.313, 21.72], [5.242, 5.217, 11.742], [8.463, 2.751, 15.672], [1.666, 6.807, 21.916], [1.991, 1.556, 23.727], [9.685, 1.563, 23.665], [0.352, 3.585, 17.949], [0.552, 5.058, 22.198], [5.697, 1.707, 20.117], [7.245, 8.562, 23.728], [1.99, 5.055, 23.728], [3.391, 1.409, 19.02], [1.924, 3.349, 14.869], [0.364, 1.493, 20.122], [4.74, 0.12, 19.564], [0.555, 8.557, 22.196], [4.387, 6.813, 21.721], [5.636, 3.224, 17.666], [5.456, 6.695, 18.013], [8.336, 0.097, 15.571], [9.725, 3.11, 19.54], [8.756, 1.454, 18.616], [9.641, 7.06, 19.596], [0.556, 1.557, 22.195], [7.246, 1.56, 23.727], [0.325, 0.853, 15.266], [5.265, 8.526, 19.955], [9.891, 10.337, 19.361], [6.78, 5.001, 18.304], [1.991, 8.559, 23.727], [5.482, 4.952, 19.992], [6.914, 6.81, 21.917], [1.668, 10.308, 21.91], [4.377, 6.088, 13.736], [2.615, 6.974, 18.546], [7.998, 3.911, 19.31], [9.684, 5.063, 23.673], [4.185, 3.252, 19.391], [9.686, 8.559, 23.668], [8.391, 6.809, 23.3], [4.386, 3.316, 21.722], [9.638, 6.812, 21.711], [7.244, 5.06, 23.73], [3.136, 3.307, 23.306], [8.392, 10.309, 23.297], [5.803, 1.56, 22.205], [9.641, 10.311, 21.711], [3.138, 10.307, 23.303], [10.397, 6.569, 17.791], [1.29, 5.151, 13.901], [6.036, 10.28, 18.04], [9.246, 6.77, 16.028], [3.137, 6.807, 23.306], [5.804, 8.561, 22.205], [6.777, 8.313, 18.312], [0.203, 5.162, 20.03], [8.4, 8.958, 19.354], [4.199, 6.63, 19.607], [8.099, 6.477, 14.324], [9.906, 8.607, 15.226], [1.941, 1.387, 14.28], [7.218, 1.483, 17.102], [0.373, 8.602, 20.074], [5.733, 7.476, 13.231], [4.058, 3.236, 15.923], [5.619, 9.786, 14.937], [6.687, 6.756, 11.509], [3.086, 3.973, 17.644], [7.327, 8.701, 14.455], [2.732, 6.31, 14.74], [0.014, 3.01, 16.004], [7.968, 1.457, 14.053], [0.169, 3.91, 12.586], [3.708, 1.244, 15.032], [0.39, 6.662, 12.78], [7.432, 4.458, 14.787], [7.889, 5.279, 16.672]]}, "structure_after_r2SCAN": {"cell_angstrom": [10.5, 10.5, 29.0], "elements": "O Si O O Si Si O O O O O Si O Si O Si O O Si O O O O Si Si O Si O Si O Si O O O Si Si O O Si O O O Si O Si O Si Si Si O O O Si Si O O O Si O O O O O O O Si O O O O O O O O O Hf Hf O O O O O O O O Hf O O O O O O O Hf O O O O O O Hf Hf O O O O Hf O Hf Hf O O O Hf Hf O O O O Hf O O O Hf O Hf O O O Hf Hf Hf O Hf O Hf O Hf Hf Hf Hf O O Hf O O Mg Yb O O Yb O Yb O Yb O Yb Mg O O O Yb O", "tags": "1000001100100110001011011011110010101011100100010011000011100010000010102122111222221221122212122111122111111221111212211121222222222211112211111111111111111111111", "positions_angstrom": [[8.4, 9.764, 9.736], [5.124, 1.172, 6.292], [5.323, 3.706, 8.63], [8.865, 1.651, 5.995], [7.66, 2.62, 6.514], [10.136, 1.412, 6.965], [7.845, 3.315, 12.748], [3.822, 0.575, 10.323], [8.237, 4.099, 6.261], [4.528, 6.225, 8.636], [7.585, 10.345, 12.492], [8.641, 9.618, 8.122], [7.549, 8.554, 5.27], [0.974, 0.246, 11.308], [4.049, 2.826, 11.822], [0.167, 6.698, 8.656], [8.772, 8.165, 7.42], [3.753, 8.69, 9.097], [2.966, 10.025, 9.47], [9.89, 0.076, 7.843], [0.618, 1.532, 10.248], [1.854, 0.786, 12.457], [0.75, 8.021, 7.86], [4.742, 0.821, 14.356], [8.968, 3.994, 11.841], [2.434, 0.303, 8.156], [8.547, 9.701, 11.385], [8.548, 5.56, 11.423], [3.773, 4.356, 11.467], [3.205, 4.374, 9.955], [5.025, 7.752, 8.68], [9.002, 6.321, 5.451], [6.023, 1.816, 10.384], [10.246, 2.674, 7.994], [9.443, 10.246, 15.596], [6.013, 2.256, 8.827], [9.013, 3.283, 10.312], [3.163, 4.462, 7.233], [10.135, 2.501, 9.572], [2.714, 5.068, 12.461], [7.214, 8.118, 16.257], [3.552, 1.296, 5.912], [1.809, 5.321, 6.93], [4.97, 0.668, 12.712], [9.44, 5.14, 6.48], [1.423, 5.681, 8.483], [2.34, 0.419, 6.546], [9.594, 6.863, 11.575], [8.935, 7.883, 5.811], [7.305, 10.165, 7.397], [1.665, 9.639, 10.347], [9.965, 10.17, 17.122], [4.047, 4.688, 8.625], [1.264, 8.144, 6.311], [5.156, 1.198, 7.93], [0.493, 4.634, 6.21], [6.123, 7.798, 9.849], [4.711, 1.43, 11.342], [9.922, 5.2, 15.007], [9.471, 5.82, 7.957], [0.996, 1.225, 6.14], [10.416, 8.448, 5.407], [8.474, 8.065, 11.679], [2.024, 6.709, 6.064], [6.22, 2.295, 5.802], [6.49, 9.203, 6.349], [7.465, 2.416, 8.118], [5.609, 8.139, 7.205], [10.286, 7.09, 10.132], [2.268, 9.375, 6.023], [10.033, 10.192, 11.723], [5.518, 10.246, 5.614], [3.946, 5.301, 23.269], [2.472, 5.117, 19.623], [6.43, 10.55, 21.501], [7.905, 3.55, 22.888], [1.174, 5.476, 18.118], [4.839, 4.886, 14.65], [7.275, 6.804, 18.805], [1.18, 3.547, 21.502], [3.948, 8.799, 23.265], [6.427, 3.551, 21.506], [9.153, 3.559, 21.301], [3.948, 1.8, 23.266], [5.757, 2.06, 14.775], [5.315, 5.301, 21.796], [3.906, 10.552, 21.308], [5.066, 5.299, 11.784], [8.029, 2.909, 15.465], [1.18, 7.047, 21.504], [1.506, 1.795, 23.316], [9.2, 1.802, 23.254], [-0.06, 3.788, 17.646], [0.067, 5.298, 21.787], [5.208, 1.939, 19.719], [6.76, 8.802, 23.317], [1.505, 5.295, 23.317], [2.947, 1.663, 18.59], [1.519, 3.416, 14.697], [-0.066, 1.723, 19.736], [4.252, 0.35, 19.176], [0.07, 8.796, 21.785], [3.902, 7.052, 21.31], [5.15, 3.47, 17.354], [4.989, 6.939, 17.636], [7.864, 0.243, 15.404], [9.272, 3.325, 19.183], [8.381, 1.612, 18.286], [9.161, 7.292, 19.204], [0.07, 1.796, 21.784], [6.761, 1.799, 23.316], [-0.193, 0.993, 14.904], [4.798, 8.751, 19.568], [9.489, 10.537, 19.012], [6.302, 5.25, 17.934], [1.506, 8.798, 23.316], [5.01, 5.189, 19.599], [6.429, 7.05, 21.506], [1.183, 10.548, 21.499], [3.982, 6.289, 13.632], [2.141, 7.205, 18.159], [7.518, 3.986, 18.73], [9.199, 5.303, 23.262], [3.704, 3.498, 19.06], [9.2, 8.799, 23.257], [7.906, 7.048, 22.889], [3.9, 3.556, 21.311], [9.153, 7.051, 21.3], [6.758, 5.3, 23.319], [2.651, 3.546, 22.895], [7.907, 10.549, 22.886], [5.318, 1.8, 21.794], [9.156, 10.551, 21.3], [2.653, 10.546, 22.892], [9.897, 6.761, 17.398], [0.985, 5.194, 13.748], [5.625, 10.51, 17.746], [8.808, 6.866, 15.657], [2.652, 7.046, 22.895], [5.318, 8.801, 21.794], [6.322, 8.538, 17.972], [-0.298, 5.395, 19.647], [7.987, 9.149, 18.944], [3.72, 6.869, 19.213], [7.606, 6.566, 13.876], [9.379, 8.747, 14.904], [1.564, 1.449, 14.16], [6.752, 1.797, 16.958], [-0.068, 8.801, 19.69], [5.274, 7.709, 13.112], [3.63, 3.412, 15.698], [5.181, 9.919, 14.942], [6.529, 6.844, 11.664], [2.638, 4.238, 17.343], [6.866, 8.91, 14.306], [2.336, 6.379, 14.634], [-0.427, 3.116, 15.754], [7.628, 1.571, 13.897], [-0.043, 3.954, 12.377], [3.329, 1.388, 14.906], [0.162, 6.75, 12.706], [6.97, 4.517, 14.486], [7.415, 5.471, 16.29]]}, "run_times": ["melt and quench of 2 cells with the learned potential PET-MAD, 64 runs (163 atoms): 2,110 to 5,695 s each on 4 vCPUs (AMD EPYC, Intel Xeon).", "r²SCAN relaxation in VASP, 128 runs (163 atoms): 940 to 15,876 s each on 16 vCPUs (AMD EPYC, Intel Xeon).", "HSE06 single point in VASP, 4 runs (163 atoms): 1,570 to 2,206 s each on 16 vCPUs (AMD EPYC)."]}